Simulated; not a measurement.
{"formula": "BaAgIn2Sn", "space_group": "Imm2", "property": "optical response and colour of a metal", "method": {"name": "r²SCAN", "program": "dft", "known_error": "In our tests on 21 metals, its reflectance near 633 nm missed the measured one by 4 percentage points in the median, but by 19 to 28 in copper, TiN and AuAl₂, and in an earlier test by 38 in VN."}, "notes": ["The spectrum is that of independent particles, without local fields or spin–orbit coupling. The free electrons' damping isn't calculated, but taken as 0.1 eV. The transitions between bands are smeared by 0.1 eV, and their lifetimes, which would smooth peaks and dips, are left out.", "A reflectance is a flat surface's at normal incidence, and the colour is that of its mirror reflection in daylight. They and ε are means over polarisations. The film is free-standing and has that mean ε, and the sunlight is AM1.5G. The sphere is far smaller than the wavelength, and a value for a range is a mean over photon energy.", "r²SCAN puts the filled d bands of Ag too high, so any transitions from them begin too low, in a true metal by some tenths of an eV.", "The lowest plasmon is taken as the first energy at which ε₁ rises through zero with an ε₂ under 2, or under 5 if that zero is sharp. The strongest peak of energy loss can lie far higher. Over 8 eV ε₁ often grazes zero, so the plasmon can be many eV wide, and another zero could have counted. Its energy hasn't been tested against measurement."], "values": {"unscreened_plasma_energy_of_free_electrons_eV": 3.83, "least_unscreened_plasma_energy_over_polarisations_eV": 2.93, "polarisation_of_plasmon_and_onset": "along a", "lowest_plasmon_eV": 10.81, "interband_onset_eV": null, "reflectance_percent": {"450 nm": 56, "550 nm": 57, "633 nm": 56, "650 nm": 55}, "permittivity_at_633_nm": {"ε1": 5.2, "ε2": 25}, "interband_ε2": {"0.5 eV": 40, "0.75 eV": 28, "1 eV": 25, "1.25 eV": 22, "1.5 eV": 19, "2 eV": 25, "3 eV": 15, "5 eV": 5.3}, "colour_CIELAB": {"L*": 80, "a*": -1, "b*": 1, "C*": 1}, "sunlight_absorbed_by_an_opaque_piece_percent": 44, "daylight_through_a_10_nm_film_percent": 19, "width_of_hyperbolic_range_eV": 0.0, "absorption_of_a_small_sphere_in_water_um2_per_um3": {"400 to 700 nm": 14, "700 to 1350 nm": 6.1}, "mean_interband_ε2_from_800_to_2500_nm": 25}, "structure": {"cell": {"a": 4.766, "b": 4.911, "c": 12.183}, "sites": [["Ba", "2a", 0, 0, 0], ["Ag", "2b", 0, 0.5, 0.2534], ["In", "2a", 0, 0, 0.6216], ["In", "2b", 0, 0.5, 0.7467], ["Sn", "2a", 0, 0, 0.3849]], "relaxed_in": "r²SCAN", "starting_structure": "a calculated one from the Alexandria database"}, "ground_state": {"method": "r²SCAN", "program": "dft", "energy_above_hull_meV_per_atom": 36, "magnetic_order": "none"}, "notes_on_the_results": {"notes": ["The free electrons' plasma energy is 3.83 eV (4.5 along a, 3.9 along b and 2.9 along c). The plasmon is given for light polarised along a, where the crystal conducts best. That polarisation's ε₁ first rises through zero at 1.20 eV, but with an ε₂ of 14 that is too damped to count as a plasmon. The lowest zero that is sharp, or has little loss, is the plasmon at 10.81 eV.", "Up to 8 eV, the mean ε₂ of the transitions between bands has local peaks of 41 at 0.5 eV and 25 at 2.0 eV. For light polarised along a, the ε₂ of the transitions between bands is already over 1 at 0.3 eV, the lowest energy that is looked at, so no onset is given. A clear window, in which it stays under 1 just above the plasmon, is looked for only where the plasmon lies under 5 eV.", "At 633 nm, by axis, ε is 10 + 27i along a, 10 + 27i along b and −4.9 + 22i along c. Depending on the polarisation, it reflects 54% along a, 55% along b and 60% along c, a contrast of 5 points by the unrounded values.", "The absorption of a small sphere of it in water has no strong, clear peak between 0.5 and 5 eV, but rises to 98 μm² per μm³ by 5 eV. The sphere's plasmon needs ε₁ near −3.5 and a small ε₂.", "From 1.31 eV to 2.21 eV, ε₁ is negative for one polarisation and positive for another, and that is the widest of several such stretches. But to count as hyperbolic it has to be larger in size than ε₂ in both, and no such range is 0.05 eV wide. Within that stretch it comes nearest at 2.02 eV, where ε is 7.0 + 27i along a, 6.6 + 29i along b and −5.2 + 20i along c.", "The remaining notes are on the crystal's structure and ground state.", "The crystal lies 36 meV per atom above another structure of this formula, one from OQMD in space group I4mm."]}, "run_times": {"this_property": ["r²SCAN single point with independent-particle optics (5 atoms, 400 k-points, 200-point k-mesh for the optics, 80 bands, k·p interpolation between the k-points): 84 s on 4 vCPUs (Intel Xeon)."]}}